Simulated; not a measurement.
{"formula": "SrMoO4", "space_group": "I4_1/a", "property": "surface energy and band edges", "of": {"face": "(0 0 1)", "termination": "2 O, with SrMo at 0.98 Å beneath it as cut"}, "method": {"name": "r²SCAN on a slab, with HSE06 for the band edges that are marked so", "program": "dft", "known_error": "In our tests on ten faces, ionisation energies were on average 0.4 eV off in HSE06 and 0.8 in r²SCAN, and up to 1.1 and 1.7 too low (MgO), and seven faces' affinities 0.3 and 0.4 eV off on average, and up to 0.9 and 1.2; the surface energy is untested."}, "notes": ["The cut breaks 13.7 Sr–O (2.58 Å) bonds per nm², for the two new faces together.", "The slab is bare and stoichiometric. A learned potential (PET-OMat) chose its cut and starting positions, from which r²SCAN relaxed it, with its middle held. A reconstruction may have been missed.", "The remaining notes are on the crystal's structure and ground state.", "In a wide-gap oxide of Ti, V, Nb, Ta, Mo or W, the gap in r²SCAN is typically 0 to 15% below the measured edge of absorption, by our tests."], "caution": "The crystal's structure or ground state is in some doubt; see the notes after the results.", "values": {"surface_energy_J_per_m2": 0.52, "ionisation_energy_eV": 7.5, "electron_affinity_eV": 3.34, "ionisation_energy_hse06_eV": 8.26, "electron_affinity_hse06_eV": 3.02, "gap_at_face_eV": 4.16, "tensile_surface_stress_averaged_over_directions_N_per_m": 0.8, "outer_atoms_move_out_from_slab_middle_A": {"O": -0.07}}, "structure": {"origin_choice": 2, "cell": {"a": 5.411, "c": 11.987}, "sites": [["Sr", "4a", 0, 0.25, 0.125], ["Mo", "4b", 0, 0.25, 0.625], ["O", "16f", 0.138, 0.0137, 0.7065]], "relaxed_in": "r²SCAN", "starting_structure": "a measured one from the Crystallography Open Database", "slab": {"atoms": 36, "thickness_A": 18.0, "surface_cell": {"a": 5.41, "b": 5.41, "gamma": 90.0}}}, "ground_state": {"method": "r²SCAN", "program": "dft", "energy_above_hull_meV_per_atom": 0, "magnetic_order": "none"}, "notes_on_the_results": {"notes": ["The remaining notes are on the crystal's structure and ground state.", "Learned potentials relaxed some other structures of this formula and put them higher, and DFT didn't calculate them, so one may still be lower."]}, "run_times": {"this_property": ["The learned potential PET-OMat, first guess at the structure, which DFT may not use (12 atoms): 10 s on 4 vCPUs (Intel Xeon).", "The learned potential PET-OMat, screening and relaxations of candidate slabs, 3 runs (at most 128 atoms): from 94 s (1 face) to 11 min (13 faces) on 16 vCPUs (AMD EPYC), summing to 15 min.", "r²SCAN relaxation in a fixed cell, 8 runs (9 k-points, cell with vacuum): from 15 s (24 atoms, 5 steps) to 2.2 min (48 atoms, 4 steps) on 16 vCPUs, summing to 7.8 min.", "r²SCAN single point, 7 runs: from 4 s (12 atoms, 60 k-points) to 17 s (36 atoms, 6 k-points, cell with vacuum) on 4 vCPUs (AMD EPYC), summing to 69 s.", "r²SCAN single point, 8 runs (cell with vacuum): from 10 s (36 atoms, 16 k-points) to 50 s (72 atoms, 9 k-points) on 16 vCPUs, summing to 3.2 min.", "r²SCAN single point with band energies, 4 runs (cell with vacuum): from 24 s (36 atoms, 16 k-points, bands at 38 k-points) to 2.3 min (60 atoms, 12 k-points, bands at 29 k-points) on 16 vCPUs, summing to 5.0 min.", "r²SCAN single point with band energies, 2 runs (12 atoms, bands at 1 k-point): 2 s (32 k-points) and 3 s (4×4×4 k-mesh) on 4 vCPUs (AMD EPYC).", "HSE06 single point with band energies (12 atoms, 32 k-points, bands at 1 k-point): 29 s on 16 vCPUs (AMD EPYC).", "HSE06 single point, 4 runs (cell with vacuum): from 79 s (24 atoms, 9 k-points) to 15 min (36 atoms, 6 k-points) on 16 vCPUs, summing to 25 min.", "Together these used 15 vCPU-hours.", "These runs were for 4 cuts of its faces together."]}}